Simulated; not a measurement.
{"formula": "TlCl", "space_group": "Pm-3m", "property": "the electronic and static permittivities, Born charges and optical vibrations at Γ", "method": {"name": "a repeat of the dielectric response, starting from the crystal as relaxed in r²SCAN+rVV10", "program": "VASP 6.6.1", "run_in": "r²SCAN+rVV10", "the_first_calculation_was_run_in": "r²SCAN+rVV10", "as_run": ["VASP calculated the response to a field from finite fields, and the vibrations at Γ from displacements in r²SCAN+rVV10, for the crystal as our DFT code relaxed it."], "by_quantity": ["birefringence: r²SCAN+rVV10, of the electrons alone, at long wavelengths; in size", "refractive index: r²SCAN+rVV10, of the electrons alone, at long wavelengths"], "the_first_calculation_in_general": "Perturbation theory gives the electronic permittivity and, except in most magnets, the Born charges. Where it can't take the ground state's functional, another stands in. Harmonic vibrations give the ions' part. Against measurements, r²SCAN's electronic permittivity was typically 5% off (HSE06's 2%), at worst 31% high or 66% low, and the top frequency 3%. Across 120 crystals, r²SCAN's static permittivity was typically 4% off below 20, and 21% above. Our DFT code gives the electrons' response and force constants. A repeat uses VASP. Our own scripts take slopes where runs give only forces or Berry phases, impose symmetry and sum rules, find the modes, and apply Gonze and Lee's formulas.", "caveats": ["VASP's response to a field is on a fixed k-mesh, and unlike our DFT code's has no test of its own error."]}, "notes": ["VASP calculated the response to a field from finite fields, and the vibrations at Γ from displacements in r²SCAN+rVV10, for the crystal as our DFT code relaxed it.", "VASP's response to a field is on a fixed k-mesh, and unlike our DFT code's has no test of its own error. We set its finite fields up to 2.5 times as strong as those from which VASP warns of tunnelling."], "structure": {"cell": {"a": 3.794}, "sites": [["Tl", "1a", 0, 0, 0], ["Cl", "1b", 0.5, 0.5, 0.5]], "relaxed_in": "r²SCAN+rVV10", "starting_structure": "a measured one from the Crystallography Open Database"}, "values": {"electronic_permittivity": 5.17, "static_permittivity": 38.6, "refractive_index": 2.274, "birefringence": 0, "lowest_optical_vibration_at_Γ_in_cm⁻¹": 62, "highest_vibration_at_Γ_without_the_longitudinal_shift_in_cm⁻¹": 62, "highest_vibration_at_Γ_with_the_longitudinal_shift_in_cm⁻¹": 170}, "notes_on_the_results": {"notes": ["Electronic permittivity ε∞, with the ions held: 5.17. Well below the gap and above the vibrations, the mean gives a refractive index of 2.274.", "Born charges in e, as means over directions: Tl +2.08, Cl −2.08.", "Static permittivity, with the ions free and the cell held: 38.6. The ions' part comes from the vibration at 62 cm⁻¹, whose kinetic energy is 85% Cl and 15% Tl.", "Optical vibrations at Γ, without the longitudinal shift, in cm⁻¹: 62* (×3). Those marked * are infrared-active. With the field that a long polar wave brings, the highest frequency in any direction is 170 cm⁻¹."]}, "run_times": {"this_calculation": ["VASP, r²SCAN+rVV10 finite-field permittivity and Born charges with their ground state (2 atoms, 7×7×7 k-mesh): 8.2 min on 16 vCPUs (AMD EPYC).", "VASP, r²SCAN+rVV10 forces in one displaced cell for Γ phonons, 2 runs (2 atoms, 256 k-points): 39 to 73 s each on 16 vCPUs (AMD EPYC).", "Together these used 2.7 vCPU-hours."]}}